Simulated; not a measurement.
{"formula": "Zr2CoNiSb2", "space_group": "I-42d", "property": "band gap", "method": {"name": "HSE06, without phonons or spin–orbit coupling, but for the values that name the coupling", "program": "dft", "known_error": "In our tests HSE06 closed several narrow gaps, of up to 0.3 eV, and an optical one of 0.75 eV. A zero can also be false where the real crystal has a lower symmetry."}, "notes": ["The remaining notes are on the crystal's structure and ground state.", "r²SCAN puts the magnetic metals Cr, Fe and Co too low in energy beside many of their compounds, so one that has been made can seem unstable, most of all where that element is among its competing phases."], "structure": {"cell": {"a": 6.091, "c": 12.174}, "sites": [["Zr", "8d", 0.2451, 0.25, 0.125], ["Co", "4a", 0, 0, 0], ["Ni", "4b", 0, 0, 0.5], ["Sb", "8d", 0.7496, 0.25, 0.125]], "relaxed_in": "r²SCAN", "starting_structure": "a guess, made by putting other elements into another crystal's structure, and relaxing or resizing it with learned potentials"}, "values": {"band_gap_eV": 0.0, "band_gap_with_spin_orbit_eV": 0.0}, "ground_state": {"method": "r²SCAN", "program": "dft", "energy_above_hull_meV_per_atom": 23, "band_gap_eV": 0.0, "band_gap_with_spin_orbit_eV": 0.0, "magnetic_order": "none"}, "notes_on_the_results": {"notes": ["When HSE06 is made self-consistent with spin–orbit coupling, there is still no gap."]}, "run_times": {"this_property": ["HSE06 single point with band energies (12 atoms, 75 k-points, bands at 8 k-points): 2.6 min on 16 vCPUs (AMD EPYC).", "r²SCAN+SOC single point with band energies (12 atoms, 147 k-points, with a search for the band edges over many further k-points): 34 s on 16 vCPUs (AMD EPYC).", "HSE06+SOC single point with band energies (12 atoms, 75 k-points, bands at 4 k-points): 5.8 min on 32 vCPUs (AMD EPYC).", "Together these used 4.0 vCPU-hours."]}}